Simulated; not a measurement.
{"formula": "Ba2CaPd3O6", "space_group": "Fmmm", "property": "spin–orbit splittings at the band edges", "method": {"name": "r²SCAN with spin–orbit coupling", "program": "dft", "known_error": "In our tests on 11 semiconductors with no atom heavier than tellurium, r²SCAN's split-off energies were typically 5% under the measured ones (in Carrier and Wei, arXiv:cond-mat/0403409), while its gaps are usually too narrow, and its spin splittings have had only one test against measurement (Sakano et al., arXiv:1205.3005)."}, "notes": ["The bands, and so the gap, were made self-consistent with spin–orbit coupling, with no atom moved.", "The crystal has an inversion, which with time reversal keeps every level twofold, so no band's spins are split.", "Coordinates of k are in the reciprocal axes of the conventional cell.", "The remaining notes are on the crystal's structure and ground state.", "In our tests on compounds of Rh, Ir, Pd, Pt or Au with oxygen or a halogen, the gap in r²SCAN was typically 30 to 50% narrower than HSE06's, which may itself be too wide."], "structure": {"cell": {"a": 8.768, "b": 11.472, "c": 15.015}, "sites": [["Ba", "8f", 0.25, 0.25, 0.25], ["Ba", "8h", 0, 0.2319, 0], ["Ca", "8i", 0, 0, 0.3291], ["Pd", "8g", 0.3257, 0, 0], ["Pd", "16n", 0.1584, 0, 0.1516], ["O", "16m", 0, 0.1175, 0.1947], ["O", "32p", 0.1875, 0.1171, 0.3986]], "relaxed_in": "r²SCAN", "starting_structure": "a measured one from the Crystallography Open Database"}, "values": {"r²SCAN_gap_without_the_coupling_eV": 1.71, "r²SCAN_gap_with_the_coupling_eV": 1.7, "valence_top_at": "near k = (0.32, 0.99, 0.07)", "conduction_bottom_at": "zone-boundary point k = (0, 1, 1)", "valence_spin_splitting_meV": 0, "valence_spin_splitting_coefficient_α_eV_Å": 0, "conduction_spin_splitting_meV": 0, "conduction_spin_splitting_coefficient_α_eV_Å": 0}, "ground_state": {"method": "r²SCAN", "program": "dft", "energy_above_hull_meV_per_atom": 0, "magnetic_order": "none"}, "notes_on_the_results": {"notes": ["Without the coupling, neither edge is a threefold level that lies clear of the other bands, so no split-off energy is given."]}, "run_times": {"this_property": ["r²SCAN+SOC single point with band energies (24 atoms, 32 k-points, with a search for the band edges over many further k-points): 35 s on 16 vCPUs (AMD EPYC)."]}}